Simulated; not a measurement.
{"formula": "TaNi2", "space_group": "I4/mmm", "property": "plasma frequency and Fermi velocity", "method": {"name": "r²SCAN", "program": "The DFT code and BoltzTraP2 26.3.1", "known_error": "In our tests on 28 metals, its plasma frequencies missed the measured ones by 13% in the median and were mostly too high, most of all in the magnets Fe and FeSn, at 1.7 and 2.6 times the measured."}, "notes": ["BoltzTraP2 interpolated the bands from 444 irreducible k-points. The sums over the Fermi surface are at 300 K, without spin–orbit coupling. The plasma frequency is Drude's, unscreened. All electrons are taken to have one mean free path λ, which isn't calculated. Correlations that make electrons heavier are left out."], "values": {"plasma_frequency_eV": 4.29, "rms_fermi_velocity_1e5_m_per_s": 4.82, "resistivity_times_mean_free_path_1e-16_ohm_m2": 13.4, "lowest_plasma_frequency_eV": 3.89, "highest_plasma_frequency_eV": 4.47, "resistivity_times_mean_free_path_along_best_axis_1e-16_ohm_m2": 12.3, "resistivity_times_mean_free_path_along_worst_axis_1e-16_ohm_m2": 16.3}, "structure": {"cell": {"a": 3.145, "c": 7.826}, "sites": [["Ta", "2a", 0, 0, 0], ["Ni", "4e", 0, 0, 0.3336]], "relaxed_in": "r²SCAN", "starting_structure": "a measured one from the Crystallography Open Database"}, "ground_state": {"method": "r²SCAN", "program": "dft", "energy_above_hull_meV_per_atom": 4, "magnetic_order": "none"}, "notes_on_the_results": {"notes": ["The plasma frequency is 4.47 eV in the ab plane and 3.89 along c, with a root mean square of 4.29.", "The resistivity times λ is 12.3 × 10⁻¹⁶ Ω m² in the ab plane and 16.3 along c, with a harmonic mean of 13.4."]}, "run_times": {"this_property": ["r²SCAN single point with band energies, 3 runs (3 atoms, 1,125 k-points): from 3 s (bands at 180 k-points) to 5 s (bands at 320 k-points) on 4 vCPUs (AMD EPYC), summing to 13 s.", "BoltzTraP2, band interpolation and Boltzmann transport, 2 runs (3 atoms, 2 bands): 6 s (180 irreducible k-points) and 6 s (444 irreducible k-points) on 4 vCPUs (AMD EPYC).", "Together these used 1.7 vCPU-minutes."]}}